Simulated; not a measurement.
{"property": "hyperfine couplings of a paramagnetic defect, as ESR and ENDOR would see them", "host": "cubic BN", "formula": "BN", "defect": "vanadium (V, which isn't a vacancy) on a site of B", "symbol": "V_B", "charge": 0, "spin_S": "1", "method": "Every coupling is calculated by DFT, and not measured, in the plane-wave PAW program VASP 6.6.1 (a patched build), with the tensors as in Szász, Hornos, Marsman and Gali (Phys. Rev. B 88, 075202). Each is under its method's name: the screened hybrid HSE06; DD-PBE0, an unscreened hybrid with a share of 1/ε∞ = 0.224 of exact exchange (with ε∞ from r²SCAN in our DFT code); the meta-GGA r²SCAN; or the GGA PBEsol. With less exact exchange a trapped carrier tends to spread further. The cell has 216 sites, on r²SCAN's lattice from our DFT code, with the Γ point alone, a cutoff of 400 eV and the PAW files B, N and V_pv. The starting structure and the spin came from an earlier search over sites, shapes and spins, in r²SCAN and HSE06 in our DFT code. HSE06 relaxed it at that spin, aiming at forces under 0.05 eV/Å. Each method was then made self-consistent at that one structure and spin, from HSE06's orbitals. The contact term includes VASP's perturbative term for the core's polarisation at B, N and V, which VASP finds with a GGA's potential in every method. No zero-field splitting is given, since this method can't give one for spins on heavier atoms or on separate anions. The calculation is scalar-relativistic, with no spin–orbit coupling, and so has no g shift and no orbital term. It has no vibrations either. Nuclear spins, moments and abundances are from EasySpin's table, after Stone (IAEA INDC(NDS)-0658 and 0650). For V the quadrupole moment is from Stone's later table (INDC(NDS)-0833).", "lab_check": "For transition-metal guests' own nuclei, the method missed its check against 28 measured couplings: HSE06's median error in a coupling's size was 39%, with 8 within 30%. DD-PBE0's was 39%, r²SCAN's 51% and PBEsol's 48%. Even the 16 d³ and d⁵ ions of V to Fe, which have little orbital moment, were all too small in size in HSE06, by 30 to 57%. The 5 d⁷ and d⁸ ions of Co, Ni and Cu, whose orbital term is left out, were all too large, by 15 to 216%. For nuclei other than transition-metal guests' own, the method passed its check against 73 measured couplings of 45 centres: HSE06's median error in a coupling's size was 7%, with 65 within 30%. DD-PBE0's was 7%, r²SCAN's 10% and PBEsol's 19%. HSE06's median error in 16 measured quadrupole couplings' sizes was 8%, and 58 of 71 centres had the point group of their source's model. Signs weren't checked, and many of the measured values were read from abstracts or from others' tables. Another 8 measured centres have no finished calculation.", "known_error": "In tests in HSE06 on a few centres, the largest coupling of the atom with the most spin changed by up to 7% in a cell twice as large (5 centres, in SiC, AlN, Si₃N₄ and HfO₂), by up to 3% with a higher cutoff and finer grids (9 centres), and by under 1% when relaxed further (10). In the first two of those tests, weaker couplings changed by up to 11% and 6%. All of those were at the Γ point. For five more centres in smaller cells of InGaZnO₄, In₂O₃ and ZnO, three of them at a mean-value point, the higher cutoff and finer grids changed none by over 4%. In narrower gaps the spin reaches further, and the errors are larger: for Se⁺ in Si, in PBEsol, 512 sites on a mesh changed the nearest Si's coupling by about 20%, and a weaker one by over a factor of two. Each PAW file was tested on a few small radicals or free ions, against all-electron X2C in PySCF in the same functional, with the coupling's operator by our own code. Each isotope below has VASP's error in a for the worst test with s-like spin, and for the worst with pure p or d spin, whose a comes from polarisation alone, where there was such a test. Those errors are percentages of the all-electron HSE06 value, and a positive one lies on the side away from zero. With p or d spin, much of r²SCAN's and PBEsol's difference from HSE06 in a is this error in the core's treatment, so b and the atoms' spins compare the functionals more fairly. The field gradients weren't tested in that way. Quadrupole couplings of B, Zn, Ga, Ge and In may be somewhat off. Searching 47 defects again, with three times the random moves, found a state that was over 0.1 eV lower at 5 of their 154 stable charges (3%), all in oxides.", "definitions": "Couplings are for H = S·A·I, with the state's whole spin S, and include the sign of the isotope's magnetic moment. The isotropic part a is the contact term. The axial part b is half of the dipolar principal value of largest size, so an axial tensor has a + 2b along its axis and a − b across it. At g = 2, 28.0 MHz splits a line by 1 mT. Vzz is the electric field gradient's principal value of largest size, and η is |Vxx − Vyy|/|Vzz|. In the methods other than HSE06, b and Vzz are from the principal values whose axes lie nearest to HSE06's. An atom's spin is the net spin, in electrons, of all the space that is nearer to it than to any other atom, so a vacancy's is shared among its neighbours. The parts by angular momentum are those within its PAW sphere, which misses much of a diffuse orbital and can take in some of a neighbour's. Places are in Å from the defect's middle. They and the axes are in the Cartesian frame of the primitive cell below. A small v is a vacancy.", "notes": ["In DD-PBE0, HSE06, PBEsol and r²SCAN VASP's core term at a nucleus of V was far from what its d spin would give, or differed too much between the methods, so that contact term isn't given.", "Spin lies in the d shell of V. Except in high-spin d⁵ and octahedral d³, the missing orbital term can change its couplings by up to a factor of three, or even their sign."], "structure_in_HSE06": {"in_words": "One V lies on a 4-fold site of B, with 4 N at 1.83 Å.", "atoms_as_element_x_y_z_spin": ["V 0.00 0.00 0.00 1.79", "N 1.05 -1.06 -1.05 0.02", "N 1.05 1.05 1.06 0.02", "N -1.06 1.05 -1.05 0.02", "N -1.06 -1.05 1.06 0.02"]}, "spin_on_all_atoms_by_element": {"HSE06": {"B": 0.13, "N": 0.08, "V": 1.79}, "DD-PBE0": {"B": 0.13, "N": 0.08, "V": 1.79}, "r²SCAN": {"B": 0.14, "N": 0.09, "V": 1.76}, "PBEsol": {"B": 0.15, "N": 0.12, "V": 1.72}}, "isotopes": {"⁵¹V": {"I": "7/2", "γ/2π_MHz/T": 11.213, "Q_barn": -0.052, "natural_abundance_percent": 99.75, "tests_on_radicals": {"with pure d spin": {"all_electron_a_in_HSE06_MHz": -278, "VASP's_error_percent": {"HSE06": 1, "PBEsol": 5}}}}, "¹¹B": {"I": "3/2", "γ/2π_MHz/T": 13.663, "Q_barn": 0.04059, "natural_abundance_percent": 80.1, "tests_on_radicals": {"with s-like spin": {"all_electron_a_in_HSE06_MHz": 375, "VASP's_error_percent": {"HSE06": 1, "r²SCAN": 2, "PBEsol": 4}}, "with pure p spin": {"all_electron_a_in_HSE06_MHz": -22.0, "VASP's_error_percent": {"HSE06": 99, "r²SCAN": -81, "PBEsol": 5}}, "VASP's_error_in_b_in_HSE06_percent": 2}}, "¹⁴N": {"I": "1", "γ/2π_MHz/T": 3.078, "Q_barn": 0.02044, "natural_abundance_percent": 99.632, "tests_on_radicals": {"with s-like spin": {"all_electron_a_in_HSE06_MHz": 127, "VASP's_error_percent": {"HSE06": 2, "r²SCAN": 13, "PBEsol": 5}}, "with pure p spin": {"all_electron_a_in_HSE06_MHz": 26.2, "VASP's_error_percent": {"HSE06": 6, "r²SCAN": 67, "PBEsol": 22}}, "VASP's_error_in_b_in_HSE06_percent": 3}}}, "about_the_shells": "No symmetry was imposed on the runs. The approximate point group has those of the crystal's operations that keep the nearby atoms within 0.07 Å (0.2 Å in a flexible network, if its bonds match), and the main spins and their couplings within 15%, in HSE06 or on a mesh if one was run. Spins and tensors are averaged over it, since the supercell and its k-point often have less symmetry than the defect. Where they split like nuclei by more than that, the group found is too low. A shell is the nuclei of one element that lie about as far from the defect's middle and whose principal values match within about 5% of the largest, by symmetry or by chance. Its values are their mean, and its place, neighbours and axis are those of one of them. Only the defect's own atoms, those with the most spin and the most strongly coupled are given, and none that lies nearly as close to the defect's image in the next cell. The values are for one frozen structure, whose spin can be gathered on fewer atoms than ESR finds. A real centre that hops or tunnels between like distortions shows their average, and one on another of the host's sites may differ.", "approximate_point_group": "Td", "shells": [{"nucleus": "⁵¹V", "count": 1, "role": "the defect's own and the one with the most spin in HSE06", "place_Å": "0.00 0.00 0.00", "neighbours": "4 N at 1.83 Å", "spin_on_each_atom": {"HSE06": 1.794, "DD-PBE0": 1.787, "r²SCAN": 1.765, "PBEsol": 1.722}, "spin_in_its_sphere_in_HSE06": {"s": 0.014, "p": 0.007, "d": 1.815}, "axial_b_MHz": {"HSE06": 0.0, "DD-PBE0": 0.0, "r²SCAN": 0.0, "PBEsol": 0.0}, "quadrupole_coupling_eQVzz/h_MHz": {"HSE06": 0.0, "DD-PBE0": 0.0, "r²SCAN": 0.0, "PBEsol": 0.0}}, {"nucleus": "¹¹B", "count": 12, "place_Å": "1.85 -1.85 -0.02", "from_the_nearest_atom_with_the_most_spin_Å": 2.61, "neighbours": "4 N at 1.52 to 1.58 Å", "spin_on_each_atom": {"HSE06": 0.01, "DD-PBE0": 0.01, "r²SCAN": 0.011, "PBEsol": 0.012}, "spin_in_its_sphere_in_HSE06": {"s": 0.003, "p": 0.006}, "isotropic_a_MHz": {"HSE06": 7.05, "DD-PBE0": 7.12, "r²SCAN": 8.23, "PBEsol": 7.9}, "core's_part_of_a_in_HSE06_MHz": -0.35, "axial_b_MHz": {"HSE06": 1.4, "DD-PBE0": 1.4, "r²SCAN": 1.37, "PBEsol": 1.36}, "principal_values_in_HSE06_MHz": [9.85, 5.75, 5.54], "axis_of_b_in_HSE06": "-0.70 0.70 -0.14", "quadrupole_coupling_eQVzz/h_MHz": {"HSE06": 0.34, "DD-PBE0": 0.34, "r²SCAN": 0.35, "PBEsol": 0.32}, "η_in_HSE06": 0.42}, {"nucleus": "¹⁴N", "count": 4, "place_Å": "1.05 -1.06 -1.05", "from_the_nearest_atom_with_the_most_spin_Å": 1.83, "neighbours": "3 B at 1.52 Å and 1 V at 1.83 Å", "spin_on_each_atom": {"HSE06": 0.016, "DD-PBE0": 0.017, "r²SCAN": 0.019, "PBEsol": 0.024}, "spin_in_its_sphere_in_HSE06": {"s": -0.003, "p": -0.016}, "isotropic_a_MHz": {"HSE06": -3.63, "DD-PBE0": -3.55, "r²SCAN": -2.83, "PBEsol": -3.28}, "core's_part_of_a_in_HSE06_MHz": 0.55, "axial_b_MHz": {"HSE06": -0.31, "DD-PBE0": -0.3, "r²SCAN": -0.28, "PBEsol": -0.31}, "principal_values_in_HSE06_MHz": [-4.25, -3.32, -3.32], "axis_of_b_in_HSE06": "0.58 -0.58 -0.58", "quadrupole_coupling_eQVzz/h_MHz": {"HSE06": -2.22, "DD-PBE0": -2.21, "r²SCAN": -2.14, "PBEsol": -1.96}, "η_in_HSE06": 0.0}, {"nucleus": "¹¹B", "count": 6, "place_Å": "0.00 -3.61 0.00", "from_the_nearest_atom_with_the_most_spin_Å": 3.61, "neighbours": "4 N at 1.56 Å", "spin_on_each_atom": {"HSE06": 0.0, "DD-PBE0": 0.0, "r²SCAN": 0.0, "PBEsol": 0.0}, "isotropic_a_MHz": {"HSE06": 0.12, "DD-PBE0": 0.12, "r²SCAN": 0.16, "PBEsol": 0.16}, "core's_part_of_a_in_HSE06_MHz": 0.01, "axial_b_MHz": {"HSE06": 0.57, "DD-PBE0": 0.57, "r²SCAN": 0.57, "PBEsol": 0.57}, "principal_values_in_HSE06_MHz": [1.26, -0.46, -0.45], "axis_of_b_in_HSE06": "0.00 1.00 0.00", "quadrupole_coupling_eQVzz/h_MHz": {"HSE06": -0.05, "DD-PBE0": -0.05, "r²SCAN": -0.05, "PBEsol": -0.05}}, {"nucleus": "¹¹B", "count": 12, "place_Å": "3.63 -1.82 -1.81", "from_the_nearest_atom_with_the_most_spin_Å": 4.44, "neighbours": "4 N at 1.55 to 1.57 Å", "spin_on_each_atom": {"HSE06": 0.0, "DD-PBE0": 0.0, "r²SCAN": 0.0, "PBEsol": 0.0}, "isotropic_a_MHz": {"HSE06": 0.13, "DD-PBE0": 0.13, "r²SCAN": 0.16, "PBEsol": 0.2}, "core's_part_of_a_in_HSE06_MHz": 0.0, "axial_b_MHz": {"HSE06": 0.27, "DD-PBE0": 0.27, "r²SCAN": 0.27, "PBEsol": 0.27}, "principal_values_in_HSE06_MHz": [0.68, -0.17, -0.12], "axis_of_b_in_HSE06": "0.86 -0.36 -0.36", "quadrupole_coupling_eQVzz/h_MHz": {"HSE06": -0.1, "DD-PBE0": -0.1, "r²SCAN": -0.11, "PBEsol": -0.1}}, {"nucleus": "¹¹B", "count": 12, "place_Å": "-3.61 -1.81 -1.81", "from_the_nearest_atom_with_the_most_spin_Å": 4.42, "neighbours": "4 N at 1.56 to 1.57 Å", "spin_on_each_atom": {"HSE06": 0.0, "DD-PBE0": 0.0, "r²SCAN": 0.0, "PBEsol": 0.0}, "isotropic_a_MHz": {"HSE06": -0.02, "DD-PBE0": -0.02, "r²SCAN": -0.01, "PBEsol": 0.0}, "core's_part_of_a_in_HSE06_MHz": 0.0, "axial_b_MHz": {"HSE06": 0.27, "DD-PBE0": 0.27, "r²SCAN": 0.27, "PBEsol": 0.27}, "principal_values_in_HSE06_MHz": [0.53, -0.32, -0.27], "axis_of_b_in_HSE06": "0.86 0.36 0.36", "quadrupole_coupling_eQVzz/h_MHz": {"HSE06": 0.02, "DD-PBE0": 0.02, "r²SCAN": 0.02, "PBEsol": 0.02}}, {"nucleus": "¹⁴N", "count": 12, "place_Å": "2.74 -2.74 -0.91", "from_the_nearest_atom_with_the_most_spin_Å": 3.98, "neighbours": "4 B at 1.54 to 1.57 Å", "spin_on_each_atom": {"HSE06": 0.001, "DD-PBE0": 0.001, "r²SCAN": 0.001, "PBEsol": 0.001}, "isotropic_a_MHz": {"HSE06": 0.31, "DD-PBE0": 0.33, "r²SCAN": 0.44, "PBEsol": 0.53}, "core's_part_of_a_in_HSE06_MHz": 0.0, "axial_b_MHz": {"HSE06": 0.1, "DD-PBE0": 0.1, "r²SCAN": 0.1, "PBEsol": 0.1}, "principal_values_in_HSE06_MHz": [0.5, 0.23, 0.2], "axis_of_b_in_HSE06": "0.70 -0.70 -0.17", "quadrupole_coupling_eQVzz/h_MHz": {"HSE06": -0.37, "DD-PBE0": -0.37, "r²SCAN": -0.37, "PBEsol": -0.34}, "η_in_HSE06": 0.09}], "agreement_between_methods": {"about": "Each is against HSE06. The overlap is 1 − Σ|s − s′|/Σ(|s| + |s′|) over all atoms, and is 1 where their spins are the same. The counts and the mean are over the shells above that have a principal value of 5 MHz or more in HSE06, and the mean is of the changes' sizes, in the principal value whose axis lies nearest to that of HSE06's largest. DD-PBE0 has nearly HSE06's share of exact exchange in this host, so their agreement is little test.", "DD-PBE0": {"overlap_of_the_atoms'_spins": 1.0, "shells_with_the_same_sign_of_a": "1 of 1", "mean_change_in_the_largest_principal_value_percent": 1}, "r²SCAN": {"overlap_of_the_atoms'_spins": 0.98, "shells_with_the_same_sign_of_a": "1 of 1", "mean_change_in_the_largest_principal_value_percent": 11}, "PBEsol": {"overlap_of_the_atoms'_spins": 0.96, "shells_with_the_same_sign_of_a": "1 of 1", "mean_change_in_the_largest_principal_value_percent": 8}}, "host_crystal": {"space_group": "F-43m", "primitive_cell_Å": ["1.8049 -1.8049 0.0000", "-1.8049 0.0000 -1.8049", "1.8049 1.8049 0.0000"], "supercell_matrix": [[-3, 0, 3], [-3, 0, -3], [-3, -6, -3]], "nearest_image_Å": 10.8}, "run_times": ["a rough start in PBEsol or PBEsol+U, an HSE06 relaxation, and the couplings in HSE06 and then in the three other methods, in VASP (216 atoms): 2,065 s on 16 vCPUs (Intel Xeon)."]}